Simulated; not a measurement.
{"series": "Capture at the (0/-1) level of Sc_Si in 4H-SiC, alone and with a neighbouring defect", "what_changes": "the neighbour", "about": "These values are gathered from the members' own records, and the series may have further members that aren't given here. A pair of members is compared in the methods that have both. The methods disagree on it if two put it in opposite orders, each by more than any stated margin, and it's otherwise too close to tell if one is within that margin. Signs are counted likewise. A percentage is null where the mean size is within the margin. Agreement between methods doesn't show that they're right.", "quantities": [{"quantity": "the level above the valence band, in eV", "methods_and_checks": ["DFT, in supercells of 120 to 224 sites, with the screened hybrid HSE06, r²SCAN with 1/ε∞ of exact exchange (DD-r²SCAN), the middle-range hybrid HISS and plain r²SCAN. Each has its own band edges and its own curves, along the line between the two charges' minima. A small v is a vacancy. HSE06's levels passed their lab check, missing 55 measured ones, mostly in Si, Ge and GaN, by 0.13 eV on average (10% of the gap), while HISS's and r²SCAN's failed it. HSE06's differences within a host missed by 0.14 eV, nearly their own mean size, its only three in oxides were about 0.4 eV too shallow, and no gate oxide or silicon nitride was checked."], "members": [{"member": "Sc_Si", "note": "It lies on the quasi-cubic site of Si.", "DD-r²SCAN": 0.64, "HISS": 0.7}, {"member": "Sc_Si–v_C", "note": "It lies on the hexagonal site of C and the quasi-cubic site of Si. Its own record has further notes.", "HSE06": 2.03, "DD-r²SCAN": 2.24, "HISS": 2.4, "r²SCAN": 1.7}, {"member": "Sc_Si–v_Si", "note": "It lies on the quasi-cubic site of Si and the quasi-cubic site of Si. Its own record has further notes. The search for starts, in HSE06 or r²SCAN, met a state well under its own lowest Sc_Si–v_Si(0), at this charge or another, in which the host had rearranged further or another defect had formed. That state wasn't taken as a start. The search for starts, in HSE06 or r²SCAN, met a state well under its own lowest Sc_Si–v_Si(-1), at this charge or another, in which the host had rearranged further or another defect had formed. That state wasn't taken as a start.", "HSE06": 1.17, "DD-r²SCAN": 1.32, "HISS": 1.48, "r²SCAN": 0.81}, {"member": "Be_Si–Sc_Si", "note": "It lies on the quasi-cubic site of Si and the quasi-cubic site of Si. Its own record has further notes.", "HISS": 0.74}, {"member": "B_C–Sc_Si", "note": "It lies on the hexagonal site of C and the quasi-cubic site of Si.", "HSE06": 1.34, "HISS": 1.53, "r²SCAN": 0.91}, {"member": "B_Si–Sc_Si", "note": "It lies on the quasi-cubic site of Si and the quasi-cubic site of Si. Its own record has further notes.", "DD-r²SCAN": 0.79, "HISS": 0.99, "r²SCAN": 0.31}, {"member": "C_Si–Sc_Si", "note": "It lies on the hexagonal site of Si and the quasi-cubic site of Si. Its own record has further notes.", "HSE06": 1.17, "DD-r²SCAN": 1.44, "r²SCAN": 0.93}, {"member": "Sc_Si–C_i", "note": "It lies on the quasi-cubic site of Si. Its own record has further notes.", "HSE06": 2.04, "DD-r²SCAN": 2.21, "HISS": 2.36, "r²SCAN": 1.7}, {"member": "O_C–Sc_Si", "note": "It lies on the hexagonal site of C and the quasi-cubic site of Si.", "HSE06": 2.61, "DD-r²SCAN": 2.81, "HISS": 2.97, "r²SCAN": 2.28}, {"member": "Sc_Si–O_i", "note": "It lies on the quasi-cubic site of Si."}, {"member": "F_C–Sc_Si", "note": "It lies on the hexagonal site of Si and the quasi-cubic site of C.", "HSE06": 2.78, "DD-r²SCAN": 2.88, "HISS": 3.08, "r²SCAN": 2.37}, {"member": "Mg_Si–Sc_Si", "note": "It lies on the hexagonal site of Si and the quasi-cubic site of Si. Its own record has further notes.", "HSE06": 0.62, "HISS": 0.8, "r²SCAN": 0.32}, {"member": "Al_Si–Sc_Si", "note": "It lies on the hexagonal site of Si and the quasi-cubic site of Si. Its own record has further notes.", "DD-r²SCAN": 0.51}, {"member": "Sc_Si–Si_C", "note": "It lies on the quasi-cubic site of C and the quasi-cubic site of Si. Its own record has further notes.", "DD-r²SCAN": 1.58, "HISS": 1.72}, {"member": "Sc_Si–Sc_Si", "note": "It lies on the quasi-cubic site of Si and the quasi-cubic site of Si. Its own record has further notes.", "HSE06": 0.51, "DD-r²SCAN": 0.69}, {"member": "Sc_Si–Ti_Si", "note": "It lies on the quasi-cubic site of Si and the quasi-cubic site of Si. Its own record has further notes.", "HSE06": 0.43, "r²SCAN": 0.18}, {"member": "Sc_Si–V_Si", "note": "It lies on the quasi-cubic site of Si and the quasi-cubic site of Si. Its own record has further notes.", "HSE06": 1.58, "DD-r²SCAN": 1.71, "HISS": 1.55, "r²SCAN": 1.47}, {"member": "Ga_Si–Sc_Si", "note": "It lies on the hexagonal site of Si and the quasi-cubic site of Si. Its own record has further notes.", "HSE06": 0.34, "DD-r²SCAN": 0.49}, {"member": "Ge_Si–Sc_Si", "note": "It lies on the hexagonal site of Si and the quasi-cubic site of Si. Its own record has further notes.", "HSE06": 0.48, "r²SCAN": 0.24}]}, {"quantity": "the mean of the two charges' relaxation energies, in eV"}, {"quantity": "the classical barrier to capturing an electron, in eV, where the level is in the gap and the curves give one under 2.5", "methods_and_checks": ["DFT, in supercells of 120 to 224 sites, with the screened hybrid HSE06, r²SCAN with 1/ε∞ of exact exchange (DD-r²SCAN), the middle-range hybrid HISS and plain r²SCAN. Each has its own band edges and its own curves, along the line between the two charges' minima. A small v is a vacancy. These missed their lab check: half of 16 in HSE06 were 0.12 to 2.3 eV where the measured activation energy is under 0.09, so a high one doesn't show that the real capture is slow."], "members": [{"member": "Sc_Si", "note": "It lies on the quasi-cubic site of Si. HSE06's is over 2.5."}, {"member": "Sc_Si–v_C", "note": "It lies on the hexagonal site of C and the quasi-cubic site of Si. Its own record has further notes. r²SCAN's rests on an extended curve."}, {"member": "Sc_Si–v_Si", "note": "It lies on the quasi-cubic site of Si and the quasi-cubic site of Si. Its own record has further notes. HSE06's is not found, as too few points count."}, {"member": "Be_Si–Sc_Si", "note": "It lies on the quasi-cubic site of Si and the quasi-cubic site of Si. Its own record has further notes. HSE06's is over 2.5."}, {"member": "B_C–Sc_Si", "note": "It lies on the hexagonal site of C and the quasi-cubic site of Si. HSE06's rests on an extended curve."}, {"member": "B_Si–Sc_Si", "note": "It lies on the quasi-cubic site of Si and the quasi-cubic site of Si. Its own record has further notes. HSE06's and r²SCAN's rest on an extended curve. In DD-r²SCAN the carrier moves to other atoms on the way to the conduction band, and the curves follow it.", "HSE06": 0.0, "r²SCAN": 0.01}, {"member": "C_Si–Sc_Si", "note": "It lies on the hexagonal site of Si and the quasi-cubic site of Si. Its own record has further notes. HSE06's is over 2.5."}, {"member": "Sc_Si–C_i", "note": "It lies on the quasi-cubic site of Si. Its own record has further notes.", "r²SCAN": 0.08}, {"member": "O_C–Sc_Si", "note": "It lies on the hexagonal site of C and the quasi-cubic site of Si.", "HSE06": 0.0, "DD-r²SCAN": 0.01, "HISS": 0.0, "r²SCAN": 0.02}, {"member": "Sc_Si–O_i", "note": "It lies on the quasi-cubic site of Si."}, {"member": "F_C–Sc_Si", "note": "It lies on the hexagonal site of Si and the quasi-cubic site of C. DD-r²SCAN's and HISS's rest on an extended curve.", "HSE06": 0.01, "DD-r²SCAN": 0.01, "HISS": 0.0, "r²SCAN": 0.02}, {"member": "Mg_Si–Sc_Si", "note": "It lies on the hexagonal site of Si and the quasi-cubic site of Si. Its own record has further notes. HSE06's is over 2.5."}, {"member": "Al_Si–Sc_Si", "note": "It lies on the hexagonal site of Si and the quasi-cubic site of Si. Its own record has further notes. HSE06's is over 2.5. In HSE06 Al_Si–Sc_Si(-1) changes its electronic state on the way to the conduction band, probably as its remaining hole hops to the carrier's atom."}, {"member": "Sc_Si–Si_C", "note": "It lies on the quasi-cubic site of C and the quasi-cubic site of Si. Its own record has further notes."}, {"member": "Sc_Si–Sc_Si", "note": "It lies on the quasi-cubic site of Si and the quasi-cubic site of Si. Its own record has further notes. HSE06's is over 2.5. In HSE06 Sc_Si–Sc_Si(-1) changes its electronic state on the way to the conduction band, probably as its remaining hole hops to the carrier's atom."}, {"member": "Sc_Si–Ti_Si", "note": "It lies on the quasi-cubic site of Si and the quasi-cubic site of Si. Its own record has further notes. HSE06's is over 2.5."}, {"member": "Sc_Si–V_Si", "note": "It lies on the quasi-cubic site of Si and the quasi-cubic site of Si. Its own record has further notes."}, {"member": "Ga_Si–Sc_Si", "note": "It lies on the hexagonal site of Si and the quasi-cubic site of Si. Its own record has further notes. HSE06's is over 2.5. In HSE06 Ga_Si–Sc_Si(-1) changes its electronic state on the way to the conduction band, probably as its remaining hole hops to the carrier's atom."}, {"member": "Ge_Si–Sc_Si", "note": "It lies on the hexagonal site of Si and the quasi-cubic site of Si. Its own record has further notes. HSE06's is over 2.5."}]}, {"quantity": "the classical barrier to capturing a hole, in eV, where the level is in the gap and the curves give one under 2.5", "methods_and_checks": ["DFT, in supercells of 120 to 224 sites, with the screened hybrid HSE06, r²SCAN with 1/ε∞ of exact exchange (DD-r²SCAN), the middle-range hybrid HISS and plain r²SCAN. Each has its own band edges and its own curves, along the line between the two charges' minima. A small v is a vacancy. These missed their lab check: half of 16 in HSE06 were 0.12 to 2.3 eV where the measured activation energy is under 0.09, so a high one doesn't show that the real capture is slow."], "members": [{"member": "Sc_Si", "note": "It lies on the quasi-cubic site of Si. HSE06's, DD-r²SCAN's, HISS's and r²SCAN's rest on an extended curve.", "HSE06": 0.02, "DD-r²SCAN": 0.07, "r²SCAN": 0.01}, {"member": "Sc_Si–v_C", "note": "It lies on the hexagonal site of C and the quasi-cubic site of Si. Its own record has further notes. r²SCAN's rests on an extended curve."}, {"member": "Sc_Si–v_Si", "note": "It lies on the quasi-cubic site of Si and the quasi-cubic site of Si. Its own record has further notes. HSE06's, DD-r²SCAN's, HISS's and r²SCAN's rest on an extended curve."}, {"member": "Be_Si–Sc_Si", "note": "It lies on the quasi-cubic site of Si and the quasi-cubic site of Si. Its own record has further notes. HSE06's, DD-r²SCAN's and HISS's rest on an extended curve.", "HSE06": 0.06, "DD-r²SCAN": 0.09, "HISS": 0.05}, {"member": "B_C–Sc_Si", "note": "It lies on the hexagonal site of C and the quasi-cubic site of Si."}, {"member": "B_Si–Sc_Si", "note": "It lies on the quasi-cubic site of Si and the quasi-cubic site of Si. Its own record has further notes.", "HSE06": 0.0, "DD-r²SCAN": 0.0, "HISS": 0.01, "r²SCAN": 0.01}, {"member": "C_Si–Sc_Si", "note": "It lies on the hexagonal site of Si and the quasi-cubic site of Si. Its own record has further notes. In HSE06 and r²SCAN the carrier moves to other atoms on the way to the valence band, and the curves follow it."}, {"member": "Sc_Si–C_i", "note": "It lies on the quasi-cubic site of Si. Its own record has further notes. HSE06's, DD-r²SCAN's, HISS's and r²SCAN's rest on an extended curve."}, {"member": "O_C–Sc_Si", "note": "It lies on the hexagonal site of C and the quasi-cubic site of Si. DD-r²SCAN's, HISS's and r²SCAN's rest on an extended curve."}, {"member": "Sc_Si–O_i", "note": "It lies on the quasi-cubic site of Si. HSE06's, DD-r²SCAN's, HISS's and r²SCAN's rest on an extended curve."}, {"member": "F_C–Sc_Si", "note": "It lies on the hexagonal site of Si and the quasi-cubic site of C. HSE06's is over 2.5."}, {"member": "Mg_Si–Sc_Si", "note": "It lies on the hexagonal site of Si and the quasi-cubic site of Si. Its own record has further notes. HSE06's, DD-r²SCAN's and r²SCAN's rest on an extended curve.", "r²SCAN": 0.02}, {"member": "Al_Si–Sc_Si", "note": "It lies on the hexagonal site of Si and the quasi-cubic site of Si. Its own record has further notes. HSE06's, DD-r²SCAN's and HISS's rest on an extended curve.", "HSE06": 0.0, "DD-r²SCAN": 0.02, "HISS": 0.01, "r²SCAN": 0.0}, {"member": "Sc_Si–Si_C", "note": "It lies on the quasi-cubic site of C and the quasi-cubic site of Si. Its own record has further notes. HSE06's, DD-r²SCAN's, HISS's and r²SCAN's rest on an extended curve."}, {"member": "Sc_Si–Sc_Si", "note": "It lies on the quasi-cubic site of Si and the quasi-cubic site of Si. Its own record has further notes. HSE06's, DD-r²SCAN's and HISS's rest on an extended curve. In r²SCAN the carrier moves to other atoms on the way to the valence band, and the curves follow it.", "HSE06": 0.04, "HISS": 0.05, "r²SCAN": 0.01}, {"member": "Sc_Si–Ti_Si", "note": "It lies on the quasi-cubic site of Si and the quasi-cubic site of Si. Its own record has further notes. HSE06's, DD-r²SCAN's and HISS's rest on an extended curve.", "HSE06": 0.0, "HISS": 0.02, "r²SCAN": 0.0}, {"member": "Sc_Si–V_Si", "note": "It lies on the quasi-cubic site of Si and the quasi-cubic site of Si. Its own record has further notes."}, {"member": "Ga_Si–Sc_Si", "note": "It lies on the hexagonal site of Si and the quasi-cubic site of Si. Its own record has further notes. HSE06's, DD-r²SCAN's, HISS's and r²SCAN's rest on an extended curve.", "HSE06": 0.0, "DD-r²SCAN": 0.02, "HISS": 0.01, "r²SCAN": 0.0}, {"member": "Ge_Si–Sc_Si", "note": "It lies on the hexagonal site of Si and the quasi-cubic site of Si. Its own record has further notes. HSE06's, DD-r²SCAN's, HISS's and r²SCAN's rest on an extended curve.", "HISS": 0.04, "r²SCAN": 0.02}]}]}